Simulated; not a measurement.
{"formula": "Ag4(SO4)Te", "space_group": "P2_13", "property": "vacancy", "of": {"defect": "Ag vacancy", "site": ["Ag", "12b", 0.0256, 0.0976, 0.2919], "charge": 0}, "method": {"name": "r²SCAN supercell, relaxed in a fixed cell", "program": "dft", "known_error": "In 25 pure metals the vacancy's energy was 0.3 eV from the measured one on average and up to 1.1 eV off, and five vacancies other than O's in compounds with a gap were 0.2 to 1.1 eV too low; no alloy or metallic compound was checked, and of magnetic compounds only two oxides, whose O vacancies were 0.3 and 0.9 eV too high."}, "notes": ["It is in a supercell of 80 atoms that repeats every 12.4 Å.", "In the compound the chemical potential of Ag is at most its element's, and wherever it is lower, the vacancy costs less by as much.", "Only the neutral defect was calculated, though in a crystal with a gap a charged one may cost less.", "An element's sites are numbered in the order in which the structure lists them.", "The values leave out spin–orbit coupling.", "The remaining notes are on the crystal's structure and ground state.", "r²SCAN puts Cu's and Ag's filled d levels too high, so such a compound's gap is typically 0.8 to 1.5 eV too narrow, and can close."], "caution": "Some of these results are doubtful; see the notes after them.", "structure": {"cell": {"a": 8.741}, "sites": [["Ag", "4a", -0.0093, -0.0093, -0.0093], ["Ag", "12b", 0.0256, 0.0976, 0.2919], ["Te", "4a", 0.6791, 0.6791, 0.6791], ["S", "4a", 0.3737, 0.3737, 0.3737], ["O", "4a", 0.2769, 0.2769, 0.2769], ["O", "12b", 0.0395, 0.5127, 0.7799]], "relaxed_in": "r²SCAN", "starting_structure": "a calculated one from the Materials Project"}, "values": {"formation_energy_with_its_atom_put_in_its_element_eV": 1.14, "the_same_with_no_atom_moved_eV": 1.31, "element_as": "fcc Ag (space group Fm-3m)", "change_of_net_moment_muB": 0.9}, "ground_state": {"method": "r²SCAN", "program": "dft", "energy_above_hull_meV_per_atom": 0, "magnetic_order": "none"}, "notes_on_the_results": {"notes": ["Of the sites that DFT relaxed, the cheapest is Ag2.", "Relaxing moves the nearest atoms: 2 O by under 0.01 Å on average; 2 Te by 0.17 Å inwards on average; 1 Ag by 0.12 Å inwards.", "The crystal's gap in r²SCAN is 1.26 eV, and the vacancy leaves 1.0 empty states about 0.1 eV above the valence band.", "Many real oxides, nitrides and halides trap a hole on one or two anions beside a cation's vacancy, and a functional without exact exchange tends to spread it. So such a vacancy's empty levels may lie much deeper in the gap, and nothing here shows that it is a shallow acceptor.", "A learned potential (PET-OMat) gave DFT its first guesses. It also pushed the atoms around this vacancy to look for other minima, and the lowest that it reached in that way led DFT to the same energy as another starting structure. Also relaxed: Ag1, 0.21 eV higher (its largest move is Ag's 0.15 Å).", "The remaining notes are on the crystal's structure and ground state.", "The crystal's relaxation moved far from the starting structure."]}, "run_times": {"this_property": ["The learned potential PET-OMat, relaxations of a supercell with a vacancy (79 atoms, 2 defect positions): 4.2 min on 16 vCPUs (AMD EPYC).", "r²SCAN relaxation in a fixed cell, 10 runs (2×2×2 k-mesh): from 43 s (79 atoms, 5 steps) to 1.7 min (79 atoms, spin-polarised, 4 steps) on 16 vCPUs (AMD EPYC), summing to 13 min.", "r²SCAN single point, 14 runs (79 atoms, spin-polarised): from 37 s (2×2×2 k-mesh) to 2.2 min (16 k-points) on 16 vCPUs (AMD EPYC), summing to 16 min.", "r²SCAN single point, 2 runs (40 atoms): 22 s (16 k-points) and 32 s (32 k-points) on 4 vCPUs (Intel Xeon 6975P-C).", "Together these used 9.0 vCPU-hours.", "Its runs, timed or not, include those on the perfect crystal, but not any shared ones behind its element's energy."]}}